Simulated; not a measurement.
{"material": "amorphous SiO₂/largely crystalline HfO₂ with an oxide layer of 75% Sr and 25% Mg", "family": "dipole layers between amorphous silica and largely crystalline hafnia", "design": {"dopant": "Mg", "codopant": "Sr", "share": 75}, "added_cations_1e14_per_cm2": {"Mg": 1.81, "Sr": 5.44}, "method": "Learned potentials made this structure. NEP89 quenched the two films, and PET-MAD relaxed them, and then, with every mass set to 25 u, melted the middle of the stack at 5000 K, held it at 3200 K for 4.5 ps, cooled it to 1400 K in 9 ps and then to 100 K, and relaxed it. r²SCAN at 500 eV (PAW, Γ point, dipole correction) then relaxed it for up to 12 steps, towards 0.12 eV/Å. Atoms tagged 0 stayed where the potentials put them, and those tagged 2 moved as one body. The undoped stacks' and crystalline oxides' values were calculated beforehand in the DFT code, with the same PAW files. A threshold shift is the vacuum step of a blank, which is the same stack with a layer of HfO₂, less this stack's.", "check_against_measurements": "This method missed its check: for six elements, differences between mean shifts were 0.32 V off, where 0.25 was allowed and predicting no change gives 0.44. That supports a large change's direction, and not its size. The other quantities are unchecked. Measured with Sr alone, in other stacks: the most negative of five caps of unknown dose (Kirsch et al., Applied Physics Letters, 2008), whose shifts were 0.25 to 0.6 V in size (Sivasubramani et al., VLSI Symposium 2007).", "limits": "There is no silicon channel, gate metal or fixed charge, and the layer was put at the interface by hand. The potentials have no explicit long-range electrostatics. PET-MAD's energies favour large dipoles more than r²SCAN's do, so it probably exaggerates differences between layers. The slab's free faces can set its gap. The melt's height is fixed by an assumed volume for each oxide, which the added thickness mostly repeats.", "note": "This is one small glass. Its step scatters from glass to glass by 0.6 to 1.2 V, depending on the layer, so only the mean of many is a prediction. A state's shares are as the DFT code divides it among the atoms, and another division would give other shares.", "zero_of_the_shifts": "The blank only adds HfO₂ to HfO₂, which should shift nothing, yet its vacuum step lies 0.26 ± 0.05 V from that of the stack with no layer, for an unknown cause. So the zero of these shifts is unsure by about that much, and those from the blank were mostly more negative than the measured ones.", "threshold_shift_of_all_cells_V": {"mean": -1.016, "standard_error": 0.078, "cells": 127, "mean_from_the_stack_with_no_layer": -0.744}, "r2SCAN": {"vacuum_step_hafnia_less_silica_eV": -0.678, "slab_gap_eV": 4.279, "highest_filled_state_shares": {"O": 0.94, "Si": 0.01, "Hf": 0.03, "Mg": 0.0, "Sr": 0.01}, "lowest_empty_state_shares": {"O": 0.63, "Si": 0.31, "Hf": 0.01, "Mg": 0.0, "Sr": 0.04}, "threshold_shift_V": -1.017, "largest_force_left_eV_per_angstrom": 0.103, "dopants": {"Mg": {"effective_coordination_number": 4.81, "oxygen_bond_angstrom": 2.012, "share_of_its_oxygens_on_Si": 0.2, "share_of_its_oxygens_on_Hf": 0.8}, "Sr": {"effective_coordination_number": 5.25, "oxygen_bond_angstrom": 2.533, "share_of_its_oxygens_on_Si": 0.57, "share_of_its_oxygens_on_Hf": 0.5}}, "Si_O_Si_bridges": 42, "oxygens_on_one_Si": 11, "O_O_bonds": 0}, "structure_from_the_learned_potentials": {"cell_angstrom": [10.5, 10.5, 29.0], "elements": "O O O O O Si Si O O O O O O O Si O O Si O O O Si Si Si Si O O Si O O O Si O Si O O O O O O O Si O O O Si O Si O O Si Si O O Si O Si O O Si Si O O O Si O Si O O Si O Si O O O O Hf Hf O Hf Hf O O O O O O O O Hf O O Hf Hf O Hf O Hf Hf O O O Hf O Hf Hf O Hf O Hf O O O O Hf O Hf Hf O Hf O Hf O Hf O O O O O O O O O O O O O O O Hf Hf Hf O O Mg Sr O O O Mg Sr Sr O O Sr O O Sr Sr O", "tags": "0001000011000001111000010111010011111001001001101011111011010011100111102112122122111112222121222111112112221121221212221112111222121122212121121111111111111111", "positions_angstrom": [[8.595, 2.858, 5.286], [7.49, 2.323, 7.596], [4.572, 2.184, 7.881], [7.153, 4.566, 13.294], [8.938, 7.068, 8.538], [7.246, 3.088, 6.187], [4.482, 1.883, 6.292], [7.182, 4.684, 6.47], [0.285, 3.828, 11.546], [4.489, 0.344, 9.754], [0.291, 10.341, 7.951], [3.583, 8.041, 5.834], [9.866, 8.601, 6.245], [5.073, 6.066, 6.398], [10.054, 2.414, 5.888], [2.443, 5.26, 12.1], [0.08, 6.489, 12.049], [5.122, 1.709, 9.297], [6.186, 2.394, 10.159], [5.875, 2.416, 5.608], [7.478, 7.368, 6.436], [3.532, 6.531, 6.438], [8.811, 2.454, 8.518], [5.885, 7.422, 14.693], [6.568, 6.095, 6.973], [8.542, 4.163, 9.1], [1.656, 2.528, 13.354], [3.771, 4.567, 11.393], [2.935, 6.519, 7.959], [3.492, 4.64, 9.804], [10.207, 0.818, 5.55], [3.209, 9.513, 6.422], [7.645, 5.915, 10.925], [0.754, 10.09, 11.17], [0.41, 1.117, 11.551], [5.179, 5.256, 11.659], [8.968, 1.19, 9.478], [2.65, 5.409, 5.625], [6.499, 6.269, 8.594], [4.053, 8.427, 10.515], [4.184, 0.282, 6.046], [2.167, 3.931, 6.166], [1.092, 5.673, 9.814], [8.343, 9.506, 8.063], [10.048, 2.59, 7.498], [7.975, 5.78, 9.305], [3.712, 3.221, 14.638], [9.527, 10.202, 8.96], [9.009, 8.166, 13.288], [0.786, 3.398, 5.462], [6.631, 5.684, 12.227], [0.3, 2.451, 12.47], [9.067, 10.007, 15.047], [6.282, 7.02, 13.115], [0.096, 7.794, 13.04], [2.064, 4.099, 7.8], [3.423, 9.532, 9.613], [2.007, 6.393, 16.62], [1.741, 9.798, 5.826], [0.941, 5.309, 11.399], [8.673, 8.107, 7.269], [3.147, 9.31, 8.024], [9.994, 9.489, 10.306], [4.359, 7.904, 14.714], [8.087, 9.428, 13.932], [3.262, 2.797, 5.761], [2.335, 5.307, 8.871], [7.291, 10.322, 12.871], [3.791, 0.848, 13.455], [3.334, 2.384, 13.336], [6.921, 8.675, 14.892], [0.245, 10.005, 6.361], [4.021, 2.738, 23.647], [5.08, 1.033, 17.871], [9.454, 5.035, 15.18], [1.58, 2.737, 23.708], [8.961, 0.966, 19.565], [2.729, 4.486, 23.282], [9.229, 7.986, 21.693], [1.022, 9.723, 18.058], [0.14, 6.236, 22.183], [9.27, 9.741, 23.643], [5.347, 6.266, 20.024], [2.924, 5.995, 19.432], [10.334, 7.953, 17.998], [2.304, 0.693, 18.598], [1.828, 9.584, 16.292], [9.269, 2.741, 23.646], [6.828, 2.738, 23.7], [2.728, 0.986, 23.281], [6.509, 0.989, 21.882], [7.67, 8.099, 17.943], [7.975, 4.488, 23.275], [1.175, 2.602, 18.4], [1.579, 9.735, 23.706], [0.142, 2.738, 22.177], [9.232, 0.995, 21.69], [7.638, 4.626, 15.383], [3.959, 1.245, 19.596], [5.161, 7.98, 18.004], [7.901, 6.236, 19.738], [1.326, 2.57, 16.459], [2.728, 7.985, 23.283], [4.948, 9.776, 19.952], [1.308, 6.402, 18.419], [5.39, 6.239, 22.173], [6.505, 4.489, 21.884], [7.976, 7.987, 23.275], [7.603, 0.77, 17.969], [6.468, 2.669, 17.999], [3.981, 0.989, 21.696], [3.837, 3.021, 11.889], [6.829, 6.239, 23.699], [4.022, 9.741, 23.653], [9.005, 8.007, 19.598], [3.98, 7.992, 21.696], [3.961, 7.756, 19.608], [7.978, 0.989, 23.273], [1.257, 0.987, 21.892], [0.144, 9.736, 22.177], [10.392, 6.329, 20.063], [9.143, 4.603, 19.441], [5.481, 4.449, 18.018], [5.391, 2.738, 22.174], [5.356, 2.646, 20.016], [8.058, 5.045, 17.553], [10.362, 2.668, 20.047], [1.255, 4.489, 21.896], [1.581, 6.236, 23.714], [4.024, 6.239, 23.65], [10.315, 9.748, 19.999], [6.829, 9.739, 23.701], [0.326, 4.538, 18.245], [7.74, 9.703, 19.945], [9.226, 4.494, 21.691], [3.977, 4.492, 21.693], [9.27, 6.238, 23.655], [2.922, 3.007, 19.24], [1.257, 7.983, 21.894], [6.426, 9.683, 18.432], [5.39, 9.739, 22.178], [6.49, 6.24, 18.219], [7.987, 2.887, 19.311], [6.506, 7.989, 21.884], [2.458, 7.904, 15.452], [1.497, 4.603, 15.07], [7.232, 2.818, 16.094], [9.494, 2.388, 13.37], [2.202, 8.371, 18.957], [4.186, 4.477, 19.651], [9.504, 1.646, 15.745], [4.88, 9.388, 12.525], [0.902, 9.07, 12.403], [6.432, 6.295, 15.767], [3.276, 1.102, 15.982], [0.852, 7.392, 14.385], [10.277, 0.956, 18.02], [9.286, 7.516, 15.9], [7.353, 2.169, 12.278], [2.059, 10.147, 10.251]]}, "structure_after_r2SCAN": {"cell_angstrom": [10.5, 10.5, 29.0], "elements": "O O O O O Si Si O O O O O O O Si O O Si O O O Si Si Si Si O O Si O O O Si O Si O O O O O O O Si O O O Si O Si O O Si Si O O Si O Si O O Si Si O O O Si O Si O O Si O Si O O O O Hf Hf O Hf Hf O O O O O O O O Hf O O Hf Hf O Hf O Hf Hf O O O Hf O Hf Hf O Hf O Hf O O O O Hf O Hf Hf O Hf O Hf O Hf O O O O O O O O O O O O O O O Hf Hf Hf O O Mg Sr O O O Mg Sr Sr O O Sr O O Sr Sr O", "tags": "0001000011000001111000010111010011111001001001101011111011010011100111102112122122111112222121222111112112221121221212221112111222121122212121121111111111111111", "positions_angstrom": [[8.595, 2.858, 5.286], [7.49, 2.323, 7.596], [4.572, 2.184, 7.881], [7.398, 4.591, 13.252], [8.938, 7.068, 8.538], [7.246, 3.088, 6.187], [4.482, 1.883, 6.292], [7.182, 4.684, 6.47], [0.396, 3.9, 11.613], [4.648, 0.275, 9.686], [0.291, 10.341, 7.951], [3.583, 8.041, 5.834], [9.866, 8.601, 6.245], [5.073, 6.066, 6.398], [10.054, 2.414, 5.888], [2.582, 5.282, 12.092], [0.273, 6.6, 12.039], [5.18, 1.703, 9.282], [6.252, 2.385, 10.144], [5.875, 2.416, 5.608], [7.478, 7.368, 6.436], [3.532, 6.531, 6.438], [8.811, 2.454, 8.518], [6.228, 7.459, 14.664], [6.568, 6.095, 6.973], [8.556, 4.162, 9.078], [1.803, 2.429, 13.295], [3.878, 4.576, 11.334], [2.935, 6.519, 7.959], [3.583, 4.753, 9.761], [10.207, 0.818, 5.55], [3.209, 9.513, 6.422], [7.721, 5.932, 10.885], [0.846, 10.193, 11.093], [0.438, 1.214, 11.433], [5.301, 5.19, 11.732], [8.957, 1.181, 9.465], [2.65, 5.409, 5.625], [6.499, 6.269, 8.594], [4.027, 8.41, 10.503], [4.184, 0.282, 6.046], [2.167, 3.931, 6.166], [1.117, 5.66, 9.829], [8.343, 9.506, 8.063], [10.048, 2.59, 7.498], [7.997, 5.776, 9.277], [4.012, 3.227, 14.328], [9.527, 10.202, 8.96], [9.258, 8.232, 13.299], [0.786, 3.398, 5.462], [6.78, 5.676, 12.217], [0.409, 2.482, 12.449], [9.344, 10.098, 15.01], [6.537, 7.054, 13.066], [0.342, 7.912, 13.002], [2.064, 4.099, 7.8], [3.472, 9.553, 9.598], [2.49, 6.462, 16.454], [1.741, 9.798, 5.826], [1.062, 5.36, 11.431], [8.673, 8.107, 7.269], [3.147, 9.31, 8.024], [10.079, 9.516, 10.289], [4.693, 7.91, 14.662], [8.344, 9.501, 13.926], [3.262, 2.797, 5.761], [2.335, 5.307, 8.871], [7.517, 10.34, 12.839], [4.025, 0.816, 13.252], [3.479, 2.321, 13.13], [7.191, 8.757, 14.89], [0.245, 10.005, 6.361], [4.682, 2.821, 23.522], [5.693, 1.105, 17.739], [9.934, 5.096, 14.953], [2.24, 2.82, 23.583], [9.597, 1.058, 19.46], [3.389, 4.57, 23.157], [9.889, 8.069, 21.569], [1.625, 9.807, 17.966], [0.801, 6.319, 22.059], [9.93, 9.825, 23.519], [5.983, 6.354, 19.905], [3.58, 6.069, 19.243], [10.938, 8.045, 17.874], [2.93, 0.765, 18.496], [2.341, 9.719, 16.164], [9.929, 2.824, 23.521], [7.488, 2.822, 23.576], [3.388, 1.07, 23.156], [7.169, 1.072, 21.758], [8.281, 8.175, 17.842], [8.635, 4.571, 23.15], [1.813, 2.674, 18.289], [2.24, 9.818, 23.582], [0.803, 2.821, 22.053], [9.892, 1.078, 21.565], [8.138, 4.679, 15.267], [4.59, 1.314, 19.472], [5.776, 8.056, 17.885], [8.54, 6.31, 19.621], [1.929, 2.637, 16.355], [3.388, 8.068, 23.159], [5.598, 9.856, 19.828], [1.93, 6.494, 18.292], [6.051, 6.322, 22.049], [7.165, 4.572, 21.759], [8.636, 8.071, 23.151], [8.228, 0.87, 17.876], [7.079, 2.73, 17.918], [4.641, 1.072, 21.571], [3.826, 2.977, 11.646], [7.489, 6.322, 23.574], [4.682, 9.824, 23.528], [9.631, 8.088, 19.487], [4.64, 8.076, 21.572], [4.588, 7.84, 19.484], [8.638, 1.072, 23.148], [1.917, 1.071, 21.767], [0.804, 9.819, 22.052], [11.039, 6.42, 19.936], [9.783, 4.696, 19.319], [6.112, 4.523, 17.9], [6.051, 2.821, 22.05], [6.004, 2.71, 19.888], [8.679, 5.177, 17.388], [11.008, 2.745, 19.93], [1.915, 4.572, 21.771], [2.242, 6.319, 23.589], [4.684, 6.322, 23.525], [10.957, 9.829, 19.883], [7.49, 9.822, 23.577], [0.957, 4.615, 18.129], [8.378, 9.787, 19.821], [9.886, 4.578, 21.566], [4.638, 4.576, 21.569], [9.93, 6.321, 23.53], [3.572, 3.08, 19.107], [1.917, 8.066, 21.77], [7.058, 9.766, 18.307], [6.05, 9.823, 22.053], [7.096, 6.322, 18.111], [8.637, 2.99, 19.184], [7.167, 8.073, 21.76], [2.826, 8.009, 15.321], [1.956, 4.663, 14.958], [7.777, 2.878, 15.993], [9.615, 2.404, 13.36], [2.833, 8.442, 18.815], [4.823, 4.555, 19.528], [10.04, 1.678, 15.67], [5.128, 9.315, 12.404], [1.068, 9.214, 12.34], [6.887, 6.336, 15.673], [3.847, 1.164, 15.838], [1.184, 7.552, 14.304], [10.895, 1.037, 17.917], [9.724, 7.571, 15.858], [7.426, 2.182, 12.334], [2.156, 10.304, 10.186]]}, "run_times": ["melt and quench of 2 cells with the learned potential PET-MAD, 64 runs (160 atoms): 2,063 to 6,401 s each on 4 vCPUs (AMD EPYC, Intel Xeon).", "r²SCAN relaxation, 127 runs (160 atoms): 87 to 799 s each on 16 vCPUs (AMD EPYC, Intel Xeon).", "HSE06 single point, 4 runs (160 atoms): 402 to 529 s each on 16 vCPUs (AMD EPYC)."]}